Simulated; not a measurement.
{"formula": "Nb2FeSi3", "space_group": "P6_3/mmc", "property": "magnetic ground state among collinear orders", "method": {"name": "r²SCAN", "program": "dft", "known_error": "On metals of V to Ni other than oxides and halides in our tests, it told rightly whether a magnet has a net moment or is an antiferromagnet in 82 of 96, made strong magnets' net moments 14% too large on average, and gave moments to 13 of 22 that have no magnetic order. Its competing phases and elements may have used any of our builds. Put on one zero, their energies agreed within 0.13 meV per atom in nine of ten, but about one magnetic run in fifty ended in another state."}, "notes": ["r²SCAN puts the magnetic metals Cr, Fe and Co too low in energy beside many of their compounds, so one that has been made can seem unstable, most of all where that element is among its competing phases."], "values": {"magnetic_order": "none", "kind_of_order_is_decided_in_this_method": true, "net_moment_μB_per_formula_unit": 0.0}, "structure": {"cell": {"a": 4.929, "c": 7.488}, "sites": [["Nb", "4f", "1/3", "2/3", 0.0678], ["Fe", "2a", 0, 0, 0], ["Si", "6h", 0.8328, 0.6656, 0.25]], "relaxed_in": "r²SCAN", "starting_structure": "a calculated one from the Open Quantum Materials Database"}, "ground_state": {"method": "r²SCAN", "program": "dft", "energy_above_hull_meV_per_atom": 27}, "notes_on_the_results": {"notes": ["No lower state came from starting with parallel or opposed spins."]}}